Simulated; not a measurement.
{"formula": "Ga7AlO12", "space_group": "P-1", "property": "Bader charges", "method": {"name": "r²SCAN, with Bader's analysis of the density", "program": "our DFT code", "known_error": "In our tests on over 100 crystals, our DFT code's and VASP's mean charges of an element differed by 0.01 e in the median, and by about 0.3 e at most, in perchlorates, where our DFT code's match a calculation with all the electrons."}, "notes": ["Sites are numbered by element in the order of the structure's list, and are given only where an element's atoms differ by 0.05 e or more.", "A Bader charge is not an oxidation state: in a salt it's usually smaller, and in an alloy it also counts how the atoms share the space.", "Our own script averages the atoms' charges, and gives any maximum of the density on a bond between two like atoms of a non-metal or metalloid to those atoms.", "The remaining notes are on the crystal's structure and ground state.", "The gap in r²SCAN is typically 20 to 30% too narrow, by our tests."], "structure": {"cell": {"a": 7.48, "b": 7.593, "c": 8.363, "alpha": 72.73, "beta": 75.3, "gamma": 67.4}, "sites": [["Ga", "2i", 0.0273, 0.291, 0.2881], ["Ga", "2i", 0.0935, 0.0899, 0.7048], ["Ga", "2i", 0.1635, 0.6586, 0.0444], ["Ga", "2i", 0.2259, 0.4576, 0.4614], ["Ga", "2i", 0.2768, 0.0415, 0.0368], ["Ga", "2i", 0.3427, 0.8434, 0.4545], ["Ga", "2i", 0.4102, 0.4113, 0.7969], ["Al", "2i", 0.4709, 0.21, 0.2102], ["O", "2i", 0.0376, 0.3103, 0.5267], ["O", "2i", 0.0516, 0.276, 0.0557], ["O", "2i", 0.1235, 0.8831, 0.618], ["O", "2i", 0.1249, 0.8677, 0.1315], ["O", "2i", 0.197, 0.4721, 0.6954], ["O", "2i", 0.2207, 0.4358, 0.2195], ["O", "2i", 0.2924, 0.0622, 0.2753], ["O", "2i", 0.3099, 0.0189, 0.8047], ["O", "2i", 0.3752, 0.6338, 0.3697], ["O", "2i", 0.3802, 0.6229, 0.878], ["O", "2i", 0.4496, 0.2231, 0.4359], ["O", "2i", 0.4619, 0.1936, 0.9779]], "relaxed_in": "r²SCAN", "starting_structure": "an ordered model of a disordered alloy, made by putting other elements into a structure from the Materials Project or the Crystallography Open Database and relaxing it with the learned potential PET-OMat"}, "values": {"mean_charges_e": {"Ga": 1.98, "Al": 2.59, "O": -1.37}, "charges_of_unlike_sites_e": {"Ga1": 2.02, "Ga2": 1.95, "Ga3": 1.95, "Ga4": 2.02, "Ga5": 2.02, "Ga6": 1.95, "Ga7": 1.95, "O1": -1.33, "O2": -1.32, "O3": -1.32, "O4": -1.32, "O5": -1.32, "O6": -1.41, "O7": -1.42, "O8": -1.43, "O9": -1.32, "O10": -1.42, "O11": -1.43, "O12": -1.41}, "mean_basin_volumes_Å3": {"Ga": 7.8, "Al": 3.3, "O": 12.4}}, "ground_state": {"method": "r²SCAN", "program": "our DFT code", "energy_above_hull_meV_per_atom": 2, "magnetic_order": "none"}, "run_times": {"this_property": ["Our DFT code, r²SCAN single point with Bader charges (40 atoms, 100 k-points): 39 s on 16 vCPUs (AMD EPYC)."]}}